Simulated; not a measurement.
{"formula": "BaAgSF", "space_group": "P4/nmm", "property": "point defect", "of": {"defect": "Ba on Ag's site"}, "method": {"name": "DD-RSH-CAM supercell at one k-point, with the atoms held where r²SCAN left them after a search in PBEsol, and corrected for its size", "program": "VASP 6.6.1, with our DFT code for the band gap and the permittivities, and pydefect 0.10.1 for the correction"}, "notes": ["Charges from +1 to −1 were calculated, in a supercell of 48 atoms whose images lie 9.5 Å apart. There, at one mean-value k-point, away from Γ, VASP relaxed nine defect structures with PBEsol, and then, with r²SCAN, the best at each charge that the defect held. A relaxation stops, often at its first step in the second functional, once it is predicted to gain under 4 meV more in the first or 8 meV in the second, and that gain is counted. One that runs out of steps may have up to 50 meV left. The size correction (after Kumagai and Oba) uses a static permittivity of 12.3 to 17.7 by axis.", "VASP then ran DD-RSH-CAM on four of the defect's structures and on the perfect cell, with the atoms held. Those are the states that were stable in r²SCAN or might become so, and the hybrid hasn't tested any other charge. The valence-band top is the perfect cell's highest level, moved by r²SCAN's step from its k-point to the true top, and the gap of 3.4 eV is DD-RSH-CAM's by our DFT code. DD-RSH-CAM's share of exact exchange falls from 100% at short range to 21% at long range, which is the inverse of the crystal's electronic permittivity, and is half way between at 0.4 Å.", "This Ba has its usual valence at a charge of +1, so at −1 the last electrons may be trapped on the host's atoms beside it. Only the nearest neighbours are listed, so longer bonds may be left out.", "In our tests on seven alkali halides, DD-RSH-CAM's gap was within 0.45 eV of the measured one in five, and 0.8 and 1.3 eV too wide in the two fluorides. So this gap may be too wide, and levels may lie nearer one edge or both than is given.", "The remaining notes are on the crystal's structure and ground state.", "r²SCAN puts Cu's and Ag's filled d levels too high, so such a compound's gap is typically 0.6 to 1.1 eV too narrow, and can close."], "caution": "Some of these results are doubtful; see the notes after them.", "structure": {"origin_choice": 2, "cell": {"a": 4.245, "c": 9.37}, "sites": [["Ag", "2a", 0.75, 0.25, 0], ["Ba", "2c", 0.25, 0.25, 0.3339], ["S", "2c", 0.25, 0.25, 0.8239], ["F", "2b", 0.75, 0.25, 0.5]], "relaxed_in": "r²SCAN", "starting_structure": "a calculated one from the Materials Project"}, "values": {"host_band_gap_eV": 3.36, "stable_charges": [1, -1], "further_charges_may_be_stable": true, "transition_levels": [{"charges": "+1/-1", "above_valence_band_eV": 3.09, "below_conduction_band_eV": 0.27}]}, "ground_state": {"method": "r²SCAN", "program": "our DFT code", "energy_above_hull_meV_per_atom": 0, "magnetic_order": "none"}, "notes_on_the_results": {"notes": ["As the Fermi level rises through the gap, the defect's charge goes from +1 to −1. (+1/−1) lies 3.09 eV above the valence-band top and 0.27 eV below the conduction-band bottom. It takes more than one electron at once (negative U), and there the charge 0 lies 0.10 eV higher.", "Counting from the valence-band top, the study from r²SCAN's energies, in HSE06's gap of 2.5 eV, has (+1/0) at 2.28 eV. That puts (+1/0) 0.24 eV below HSE06's conduction-band bottom. That study's energy at a charge of 0 isn't plain r²SCAN's, whose self-interaction tends to spread a carrier. The trapped electron's energy is taken from its orbital, as calculated in the same structure without that carrier. Not all of that study's levels are settled.", "At a charge of +1, it has 4 S at 2.86 to 2.97 Å and 3 Ag at 3.26 to 3.49 Å, where Ag had 4 S at 2.69 Å and 4 Ag at 3.00 Å (of which 1 Ag is now 3.69 Å away), and lies 0.4 Å off the site, and 3 Ag atoms have moved 0.8 to 1.0 Å off their sites. At a charge of −1, it has 4 S at 2.84 to 3.12 Å and 2 Ag at 3.20 to 3.34 Å, where Ag had 4 S at 2.69 Å and 4 Ag at 3.00 Å (of which 2 Ag are now 3.54 Å away), and lies 0.6 Å off the site, and one S atom has moved 1.1 Å away from the defect's site.", "No starting structure put a second electron into the first one's distortion, so a state with two may lie lower than any here, which would deepen its level or add one."], "on_the_method": {"known_error": "This sort of defect wasn't checked systematically, but donors' levels deeper than 0.1 eV were 0.4 eV from measured ones on average, and anion vacancies' 0.2 eV."}}, "run_times": {"this_property": ["Our DFT code, r²SCAN DFPT permittivity and Born charges with their ground state (8 atoms, 100 k-points, further k-points of its own for the field's response): 61 s on 4 vCPUs (AMD EPYC).", "Our DFT code, RPA@r²SCAN dielectric matrix at one q-point with its ground state (8 atoms, 4 k-points, 704 empty bands, 150 eV screening cutoff): 6 s on 16 vCPUs (AMD EPYC).", "Our DFT code, DD-RSH-CAM single point (8 atoms, 64 k-points): 15 s on 16 vCPUs (AMD EPYC).", "Our DFT code, r²SCAN single point (8 atoms, 64 k-points): 4 s on 4 vCPUs (Intel Xeon 6975P-C).", "Our DFT code, HSE06 single point (8 atoms, 64 k-points): 10 s on 16 vCPUs (AMD EPYC).", "Our DFT code, r²SCAN single point with band energies (8 atoms, 147 k-points, bands at 4 k-points): 12 s on 4 vCPUs (Intel Xeon Platinum 8259CL).", "Our DFT code, r²SCAN DFPT Γ-point phonons, permittivity and Born charges with their ground state (8 atoms, 100 k-points, further k-points of its own for the field's response): 27 s on 16 vCPUs (AMD EPYC).", "pydefect, finite-size charge corrections, 18 runs: 2 to 4 s each on 4 vCPUs, summing to 48 s.", "Its runs, timed or not, include those on the perfect crystal, and the semilocal search for the defect's structures."]}}